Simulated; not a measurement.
{"conductor": "MoSi2 (C11b)", "space_group": "I4/mmm (139)", "shape": "a free-standing wire along [110]", "atoms_in_the_bare_cut's_repeat": "Mo24Si48", "nominal_diameter_nm_at_r²SCAN's_lattice": 1.65, "series": ["The wires of MoSi2 (C11b) along [110]"], "about": "The ballistic conductance counts the channels that are open along the current, with the atoms at rest. It's the most that this perfect periodic structure could pass, with ideal contacts, and isn't a resistivity: a real line conducts far less once it's longer than a mean free path, and roughness can scatter its surface's states most.", "method": "Plane-wave PAW DFT in VASP, in r²SCAN, PBEsol and RPBE, at 450 eV, with the datasets Si and Mo_pv, about 11 Å of vacuum and no dipole correction. The structure is r²SCAN's, and in PBEsol and RPBE it's scaled evenly to that method's own bulk volume, without being relaxed again. The self-consistent run, which gives the work function, has a Gaussian smearing of 0.06 eV, and k-points that span 60 Å or more. In its fixed potential we took the bands and their slopes at 54 k-points in r²SCAN, on a mesh that is 3 times as fine near the Fermi level. Our own script then continued each level linearly across its cell of that mesh, found the chemical potential at 300 K, and averaged the number of open channels over the electrons' energies. The bulk's values are calculated likewise, along the same direction. The nominal diameter and cross-section are those of a cylinder that holds the conductor's atoms at the bulk's mean volume for an atom. The excess energy is at 0 K, over as much of the bulk crystal as its atoms make. 1 fΩ m² is 10⁻¹⁵ Ω m², and one quantum is 77.5 µS.", "structure_found_by": "Of the round cuts of about this diameter through the crystal, we took the one that breaks the fewest bonds for its girth and keeps near the formula, by a count of bonds and not by DFT. It keeps r²SCAN's bulk lattice along its axis, in the shortest repeat. PBEsol relaxed all its atoms, both as cut and from a shaken start with no symmetry. The shaken one ended no lower, to within 17 meV, so r²SCAN then relaxed the other. Longer repeats and other packings weren't searched, so it needn't be the lowest form, and a real wire might reconstruct or break up. r²SCAN's relaxation has 0.1 eV of smearing, and k-points that span 40 Å or more. With those it also tried a start with parallel moments and one with mixed signs. No moment of 0.1 μB stayed that lowers the cell by 3 meV, so the final runs start with no spin.", "tests": "Our sums gave free electrons' exact conductance within 1% in one, two and three dimensions, but they can miscount at a node or a small gap, usually upwards, unless the mesh there is very fine. Several metals' bulk conductances are within about 1% of those that a second code, our DFT code, gave by another method, and CoSi's and CuAl2's within 3%. A finer mesh moved most tested bulks' by at most about 1%. In six wires, of Cu, Ru, Mo, NiAl, CoSi and NbAs, a cutoff of 600 eV, 5 Å more vacuum or denser k-points in the self-consistent run moved r²SCAN's conductance by at most 1.3%, its excess energy by 0.2% and its work function by 0.09 eV (2%). Two other settings matter more. ", "lab_check": "The conductance hasn't been checked against measurements. The work functions missed our check, on 24 clean faces of ten elements, in films of 1.5 nm or more, against Derry, Kern and Worth's recommended values (as arXiv:1902.07811 quotes them). On average r²SCAN's were 0.28 eV (5.9%) off, PBEsol's 0.20 eV (4.2%) and RPBE's 0.41 eV (8.7%), mostly too low, where our mark was 5%. Their changes between faces were 38 to 43% off, against a mark of 35%, though about 89% had the right sign.", "results": {"r²SCAN": {"ballistic_conductance_along": {"[110]": {"in_quanta_of_2e2_over_h": 4.7, "per_area_of_the_cross_section_per_fOhm_m2": 0.171, "the_bulk's_per_fOhm_m2": 0.113, "over_the_bulk's": 1.52, "quanta_with_the_chemical_potential_shifted_by_eV": {"-0.2": 5.82, "-0.1": 4.82, "+0.1": 4.61, "+0.2": 7.06}, "conductivity_over_the_bulk's_if_all_states_had_one_lifetime": 0.493}}, "density_of_states_at_the_chemical_potential_per_eV_and_atom_of_the_conductor": 0.362, "the_bulk's_density_of_states": 0.0679, "work_function_eV": 4.45, "excess_energy_eV_per_atom": 0.497, "excess_energy_per_nominal_surface_J_m2": 2.45}, "PBEsol": {"lengths_scaled_by": 0.9975, "ballistic_conductance_along": {"[110]": {"in_quanta_of_2e2_over_h": 4.63, "per_area_of_the_cross_section_per_fOhm_m2": 0.17, "the_bulk's_per_fOhm_m2": 0.122, "over_the_bulk's": 1.39, "quanta_with_the_chemical_potential_shifted_by_eV": {"-0.2": 6.08, "-0.1": 5.51, "+0.1": 6.23, "+0.2": 8.26}, "conductivity_over_the_bulk's_if_all_states_had_one_lifetime": 0.359}}, "density_of_states_at_the_chemical_potential_per_eV_and_atom_of_the_conductor": 0.429, "the_bulk's_density_of_states": 0.0801, "work_function_eV": 4.45, "excess_energy_eV_per_atom": 0.535, "excess_energy_per_nominal_surface_J_m2": 2.65}, "RPBE": {"lengths_scaled_by": 1.0085, "ballistic_conductance_along": {"[110]": {"in_quanta_of_2e2_over_h": 4.43, "per_area_of_the_cross_section_per_fOhm_m2": 0.159, "the_bulk's_per_fOhm_m2": 0.116, "over_the_bulk's": 1.37, "quanta_with_the_chemical_potential_shifted_by_eV": {"-0.2": 6.07, "-0.1": 5.13, "+0.1": 5.79, "+0.2": 7.65}, "conductivity_over_the_bulk's_if_all_states_had_one_lifetime": 0.376}}, "density_of_states_at_the_chemical_potential_per_eV_and_atom_of_the_conductor": 0.418, "the_bulk's_density_of_states": 0.0802, "work_function_eV": 4.31, "excess_energy_eV_per_atom": 0.442, "excess_energy_per_nominal_surface_J_m2": 2.14}}, "agreement_on_the_conductance_per_area": {"[110]": {"range_across_methods_as_percent_of_their_mean": 7, "it_is": "above the bulk's in every method"}}, "inside_the_wire": {"about": "In r²SCAN. The shares of the conductance along [110] weigh each state by its projections on the atoms' spheres, which favour d orbitals.", "a_bond_joins_atoms_of_the_ideal_cut_within_A": 3.13, "percent_of_the_bulk's_bonds_lost": 16, "mean_change_in_a_bond's_length_percent": -0.8, "widest_distance_across_between_nuclei_A": 15.6, "percent_of_atoms_that_lost_a_bond": 53, "percent_of_the_conductance_on_those": 78}, "structure_in_r²SCAN": {"repeat_A": [[4.5302, 0.0, 0.0]], "currents'_directions": {"[110]": [1.0, 0.0, 0.0]}, "atoms_A": [["Si", 0.0, 6.578, 11.277], ["Si", 2.265, 6.578, 12.625], ["Mo", 0.0, 6.589, 13.916], ["Mo", 2.265, 6.589, 9.986], ["Si", 2.265, 8.819, 11.286], ["Si", 0.0, 8.819, 12.617], ["Mo", 2.265, 8.831, 13.914], ["Mo", 0.0, 8.831, 9.989], ["Si", 2.265, 4.337, 11.285], ["Si", 0.0, 4.337, 12.617], ["Si", 0.0, 6.59, 8.664], ["Si", 2.265, 6.59, 15.238], ["Mo", 0.0, 4.355, 9.981], ["Mo", 2.265, 4.355, 13.921], ["Si", 2.265, 8.835, 8.658], ["Si", 0.0, 8.835, 15.245], ["Si", 2.265, 4.311, 8.673], ["Si", 0.0, 4.311, 15.23], ["Si", 0.0, 11.09, 11.284], ["Si", 2.265, 11.09, 12.619], ["Mo", 0.0, 11.063, 13.888], ["Mo", 2.265, 11.063, 10.014], ["Si", 2.265, 6.569, 7.38], ["Si", 0.0, 6.569, 16.522], ["Si", 0.0, 8.86, 7.37], ["Si", 2.265, 8.86, 16.533], ["Si", 0.0, 2.097, 11.279], ["Si", 2.265, 2.097, 12.623], ["Si", 0.0, 11.081, 8.72], ["Si", 2.265, 11.081, 15.183], ["Mo", 0.0, 2.114, 13.884], ["Mo", 2.265, 2.114, 10.018], ["Si", 0.0, 4.303, 7.402], ["Si", 2.265, 4.303, 16.5], ["Mo", 2.265, 6.577, 17.804], ["Mo", 0.0, 6.577, 6.098], ["Si", 0.0, 1.979, 8.661], ["Si", 2.265, 1.979, 15.241], ["Mo", 0.0, 8.855, 17.812], ["Mo", 2.265, 8.855, 6.091], ["Si", 2.265, 11.186, 7.447], ["Si", 0.0, 11.186, 16.455], ["Mo", 2.265, 4.35, 6.103], ["Mo", 0.0, 4.349, 17.799], ["Si", 2.265, 13.316, 11.269], ["Si", 0.0, 13.316, 12.633], ["Mo", 0.0, 13.258, 10.009], ["Mo", 2.265, 13.258, 13.893], ["Si", 2.265, 2.117, 7.363], ["Si", 0.0, 2.116, 16.539], ["Si", 2.265, 6.601, 4.927], ["Si", 0.0, 6.601, 18.975], ["Mo", 2.265, 11.1, 17.763], ["Mo", 0.0, 11.1, 6.139], ["Si", 2.265, 13.352, 8.801], ["Si", 0.0, 13.352, 15.102], ["Si", 2.265, -0.104, 11.353], ["Si", 0.0, -0.104, 12.549], ["Si", 0.0, 8.879, 4.869], ["Si", 2.265, 8.878, 19.033], ["Mo", 2.265, -0.079, 13.911], ["Mo", 0.0, -0.079, 9.992], ["Si", 0.0, 4.172, 4.916], ["Si", 2.265, 4.172, 18.986], ["Mo", 0.0, 2.144, 6.217], ["Mo", 2.265, 2.144, 17.685], ["Si", 2.265, -0.351, 8.995], ["Si", 0.0, -0.351, 14.908], ["Si", 0.0, 13.234, 7.443], ["Si", 2.265, 13.234, 16.46], ["Si", 2.265, 11.395, 5.107], ["Si", 0.0, 11.394, 18.795]]}, "run_times": ["r²SCAN relaxation of a bulk crystal, in VASP, 2 runs (3 atoms): 66 to 120 s each on 16 vCPUs (AMD EPYC).", "r²SCAN bands of a bulk crystal, in VASP (3 atoms): 1,870 s on 32 vCPUs (AMD EPYC).", "PBEsol relaxation of a bulk crystal, in VASP, 2 runs (3 atoms): 22 to 82 s each on 16 vCPUs (AMD EPYC).", "PBEsol bands of a bulk crystal, in VASP (3 atoms): 636 s on 32 vCPUs (AMD EPYC).", "RPBE relaxation of a bulk crystal, in VASP, 2 runs (3 atoms): 21 to 88 s each on 16 vCPUs (AMD EPYC).", "RPBE bands of a bulk crystal, in VASP (3 atoms): 575 s on 32 vCPUs (AMD EPYC).", "PBEsol relaxation of a wire, in VASP, 2 runs (72 atoms): 5,486 to 9,135 s each on 32 vCPUs (Intel Xeon).", "r²SCAN relaxation of a wire, in VASP (72 atoms): 5,866 s on 32 vCPUs (AMD EPYC).", "r²SCAN single point of a wire, in VASP, 2 runs (72 atoms): 4,096 to 6,966 s each on 32 vCPUs (AMD EPYC).", "r²SCAN bands of a wire, in VASP (72 atoms): 12,917 s on 32 vCPUs (Intel Xeon).", "r²SCAN single point of a bulk crystal, in VASP (3 atoms): 196 s on 16 vCPUs (AMD EPYC).", "PBEsol bands of a wire, in VASP (72 atoms): 8,872 s on 32 vCPUs (AMD EPYC).", "PBEsol single point of a bulk crystal, in VASP (3 atoms): 104 s on 16 vCPUs (AMD EPYC).", "RPBE bands of a wire, in VASP (72 atoms): 8,046 s on 32 vCPUs (AMD EPYC).", "RPBE single point of a bulk crystal, in VASP (3 atoms): 334 s on 16 vCPUs (AMD EPYC)."]}